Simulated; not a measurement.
{"formula": "RbKPtP2", "space_group": "Cmcm", "property": "band gap", "method": {"name": "HSE06, without phonons or spin–orbit coupling, but for the values that name the coupling", "program": "dft", "known_error": "In our tests on nine compounds of Pd, Pt or Ir without moments, none an oxide, fluoride or chloride, HSE06 missed the measured gap by 0.3 eV on average, either way."}, "notes": ["The change that spin–orbit coupling makes to the gap is from HSE06 made self-consistent with it.", "Coordinates of k are in the reciprocal axes of the conventional cell."], "values": {"band_gap_eV": 1.24, "gap_type": "indirect, but nearly direct", "valence_top_at": "zone-boundary point k = (0.5, 0.5, 0)", "conduction_bottom_at": "Γ", "least_direct_gap_eV": 1.26, "least_direct_gap_at": "Γ", "band_gap_with_spin_orbit_eV": 1.18, "least_direct_gap_with_spin_orbit_eV": 1.2}, "structure": {"cell": {"a": 6.199, "b": 14.765, "c": 5.973}, "sites": [["Rb", "4c", 0, 0.2095, 0.25], ["K", "4c", 0, 0.5703, 0.25], ["Pt", "4a", 0, 0, 0], ["P", "8g", 0.176, 0.8957, 0.25]], "relaxed_in": "r²SCAN+rVV10", "starting_structure": "a calculated one, made by putting other elements into a structure from the Materials Project or the Crystallography Open Database and relaxing it with the learned potential PET-OMat"}, "ground_state": {"method": "r²SCAN+rVV10", "program": "dft", "energy_above_hull_meV_per_atom": 32, "band_gap_eV": 0.66, "band_gap_with_spin_orbit_eV": 0.67, "magnetic_order": "none"}, "run_times": {"this_property": ["HSE06 single point with band energies, 2 runs (10 atoms): 14 s (3×3×3 k-mesh, bands at 3 k-points) and 21 s (75 k-points, bands at 6 k-points) on 16 vCPUs (Intel Xeon).", "HSE06+SOC single point with band energies (10 atoms, 3×3×3 k-mesh, bands at 3 k-points): 2.3 min on 16 vCPUs (Intel Xeon).", "Together these used 46 vCPU-minutes."]}}